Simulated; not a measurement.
{"formula": "Ti6NbNi5", "space_group": "Cmmm", "property": "plasma frequency and Fermi velocity", "method": {"name": "r²SCAN", "program": "The DFT code and BoltzTraP2 26.3.1", "known_error": "In our tests on 28 metals, its plasma frequencies missed the measured ones by 13% in the median and were mostly too high, most of all in the magnets Fe and FeSn, at 1.7 and 2.6 times the measured."}, "notes": ["BoltzTraP2 interpolated the bands from 5126 irreducible k-points. The sums over the Fermi surface are at 300 K, without spin–orbit coupling. The plasma frequency is Drude's, unscreened. All electrons are taken to have one mean free path λ, which isn't calculated. Correlations that make electrons heavier are left out.", "These are the figures of the magnetic order that is given, and can change much with that order."], "caution": "The crystal's structure or ground state is in some doubt; see the notes after the results.", "structure": {"cell": {"a": 4.287, "b": 12.775, "c": 6.107}, "sites": [["Ti", "4k", 0, 0, 0.258], ["Ti", "8n", 0, 0.3309, 0.254], ["Nb", "2b", 0.5, 0, 0], ["Ni", "2c", 0.5, 0, 0.5], ["Ni", "4i", 0, 0.1714, 0], ["Ni", "4j", 0, 0.1677, 0.5]], "relaxed_in": "r²SCAN", "starting_structure": "a calculated one from the Alexandria database"}, "values": {"plasma_frequency_eV": 2.91, "rms_fermi_velocity_1e5_m_per_s": 2.29, "resistivity_times_mean_free_path_1e-16_ohm_m2": 14.3, "lowest_plasma_frequency_eV": 2.68, "highest_plasma_frequency_eV": 3.07, "resistivity_times_mean_free_path_along_best_axis_1e-16_ohm_m2": 13.0, "resistivity_times_mean_free_path_along_worst_axis_1e-16_ohm_m2": 17.5}, "ground_state": {"method": "r²SCAN", "program": "dft", "energy_above_hull_meV_per_atom": 73, "magnetic_order": "antiferromagnetic"}, "notes_on_the_results": {"notes": ["The plasma frequency is 3.07 eV along a, 2.97 along c and 2.68 along b, with a root mean square of 2.91. On their own k-mesh, these sums have 0.86 states per eV and atom at the Fermi level.", "The resistivity times λ is 13.0 × 10⁻¹⁶ Ω m² along c, 13.2 along a and 17.5 along b, with a harmonic mean of 14.3.", "The remaining notes are on the crystal's structure and ground state.", "DFT often gives a metal weak moments that the real one lacks, so this one's may not be real."]}, "run_times": {"this_property": ["r²SCAN single point with band energies, 46 runs (24 atoms, 270 k-points, spin-polarised): from 56 s (bands at 144 k-points) to 4.3 min (bands at 245 k-points) on 16 vCPUs, summing to 1.8 h.", "BoltzTraP2, band interpolation and Boltzmann transport, 5 runs (24 atoms): from 8 s (36 bands, 50 irreducible k-points) to 29 s (38 bands, 1,881 irreducible k-points) on 4 vCPUs (Intel Xeon), summing to 67 s.", "BoltzTraP2, band interpolation and Boltzmann transport (24 atoms, 38 bands, 5,126 irreducible k-points): 1.7 min on 32 vCPUs (AMD EPYC).", "Together these used 29 vCPU-hours."]}}